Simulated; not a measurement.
{"formula": "Co6OF11", "space_group": "P1", "property": "refractive index and optical absorption", "method": {"name": "r²SCAN+U by independent particles, moved to HSE06's gap, without excitons, local fields, phonons or spin–orbit coupling", "program": "dft", "known_error": "We have no test on magnets, and in our tests on 54 other crystals with direct gaps over 1.2 eV, it missed the refractive index measured below the gap by 3% on average."}, "notes": ["In a magnet one shift for all transitions is crude, and those within an ion's own shell, which colour many such crystals, are missing.", "The onsets share the error of HSE06's gap. In our tests on 44 magnetic insulators of 3d metals, HSE06 missed the measured gap, mostly an edge of absorption, by 0.7 eV on average, and was usually too wide.", "The remaining notes are on the crystal's structure and ground state.", "In our tests on five chlorides and bromides, the gap in r²SCAN with a U was up to 1.5 eV too narrow. We have tested no fluoride, whose gap may be several eV too narrow.", "r²SCAN+U can choose the wrong magnetic order, or give one to a crystal that really has none."], "values": {"refractive_index_at_long_wavelengths": 1.67, "electronic_permittivity": 2.8, "refractive_index_at_589_nm": 1.74, "refractive_index_at_589_nm_by_polarisation": {"at 44° from a": 1.59, "at 37° from c": 1.66, "at 46° from a": 1.94}, "birefringence_at_long_wavelengths": 0.24, "birefringence_at_589_nm": 0.349, "abbe_number": 9.7, "onset_of_direct_absorption_at_1_per_μm_eV": 2.9, "onset_above_band_gap_eV": 0.15, "direct_absorption_at_589_nm_per_μm": 0, "efficiency_of_an_ideal_solar_cell_0.5_μm_thick_by_direct_absorption_percent": 5.2}, "structure": {"cell": {"a": 4.659, "b": 5.642, "c": 7.865, "alpha": 87.69, "beta": 89.33, "gamma": 89.05}, "sites": [["Co", "1a", 0, 0, 0], ["Co", "1a", 0.0009, 0.3345, 0.6677], ["Co", "1a", 0.029, 0.6471, 0.3236], ["Co", "1a", 0.4855, 0.503, 0.0097], ["Co", "1a", 0.4949, 0.1737, 0.3315], ["Co", "1a", 0.5107, 0.8301, 0.6622], ["O", "1a", 0.2929, 0.4661, 0.2368], ["F", "1a", 0.1916, 0.6385, 0.5639], ["F", "1a", 0.196, 0.9586, 0.2349], ["F", "1a", 0.1977, 0.2958, 0.8977], ["F", "1a", 0.3056, 0.8001, 0.8964], ["F", "1a", 0.3124, 0.1317, 0.5656], ["F", "1a", 0.6932, 0.5335, 0.7737], ["F", "1a", 0.6953, 0.201, 0.1007], ["F", "1a", 0.7159, 0.8629, 0.4258], ["F", "1a", 0.8032, 0.702, 0.1055], ["F", "1a", 0.8006, 0.3778, 0.4361], ["F", "1a", 0.8082, 0.0337, 0.7655]], "relaxed_in": "r²SCAN+U (U = 2.3 eV on Co)", "starting_structure": "a calculated one from the Alexandria database"}, "ground_state": {"method": "r²SCAN+U", "program": "dft", "energy_above_hull_meV_per_atom": 24, "magnetic_order": "ferrimagnetic", "kind_of_order_is_decided_in_this_method": false}, "notes_on_the_results": {"notes": ["Every transition is moved up by 1.16 eV, which makes the least direct gap 2.90 eV, as in HSE06. The band gap in HSE06 is 2.75 eV, and without phonons nothing is absorbed between the two. The calculated cell is nearly 3 copies of a smaller one, whose bands it folds together, so the least direct gap here may be an indirect gap of that smaller cell.", "The transition across r²SCAN+U's least direct gap, at Γ in this cell's folded zone, is weak: its Kane energy 2|p|²/m is 0.04 eV, as a mean over polarisations. No transition at that point up to 3.0 eV higher has a mean Kane energy of 1 eV. But absorption is strong just above that gap, so the transition across the least direct gap doesn't describe the edge.", "The polarisations' onsets lie close together: their spread, from where one reaches 1 per μm to where all do, is 0.03 eV.", "Up to 10 eV, the mean ε₂, smoothed by 0.1 eV, has 7 peaks, of which the lowest in energy and the most prominent are 0.69 at 3.0 eV, 1.5 at 3.5 eV, 2.2 at 4.0 eV and 1.0 at 5.1 eV.", "Sunlight (AM1.5G) offers 3.5 mA/cm² above the band gap of 2.75 eV, of which a film 500 nm thick on a mirror, with no reflection at its front, absorbs 2.3 by direct transitions. With only the radiative loss of a perfect absorber with that gap, a film's efficiency would be 5.2%."]}, "run_times": {"this_property": ["HSE06 single point with band energies (18 atoms, 40 k-points, bands at 6 k-points, spin-polarised): 2.0 min on 16 vCPUs (AMD EPYC).", "r²SCAN+U single point with independent-particle optics (18 atoms, 180 k-points, 90-point k-mesh for the optics, 171 bands, k·p interpolation between the k-points, spin-polarised): 2.5 min on 16 vCPUs (AMD EPYC).", "r²SCAN+U single point with independent-particle optics (18 atoms, 180 k-points, 1 k-point for the optics, 55 empty bands, spin-polarised): 5.0 min on 16 vCPUs (AMD EPYC).", "Together these used 2.5 vCPU-hours."]}}